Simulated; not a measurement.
{"formula": "PtSnO4", "space_group": "P2/m", "property": "electronic permittivity and Born charges", "method": {"name": "HSE06 perturbation theory, with the ions held, on the structure from r²SCAN", "program": "dft", "known_error": "In our tests of HSE06 on 19 crystals without moments, the electronic permittivity was typically 2% from the measured one, and at worst 35% too low."}, "notes": ["The indices and the reflectance, at normal incidence, hold well below the gap and above the vibrations, and the polarisability is by Clausius and Mossotti's relation. A single permittivity is a mean over directions, and the single index and the reflectance follow from the mean electronic permittivity. The principal indices are listed lowest first, and the birefringence is their spread.", "Tensors have x along a and y in the plane of a and b, and a Born tensor is that of the atom at its site's listed position, with a row for each direction of the field. An element's sites are numbered in the structure's order.", "The structure's stability wasn't tested in HSE06.", "The values leave out spin–orbit coupling."], "caution": "Some of these results are doubtful; see the notes after them.", "structure": {"cell": {"a": 4.622, "b": 3.197, "c": 4.666, "beta": 90.5}, "sites": [["Pt", "1a", 0, 0, 0], ["Sn", "1h", 0.5, 0.5, 0.5], ["O", "2m", 0.2951, 0, 0.3141], ["O", "2n", 0.1977, 0.5, 0.8252]], "relaxed_in": "r²SCAN", "starting_structure": "a calculated one from the Open Quantum Materials Database"}, "values": {"electronic_permittivity": 5.49, "refractive_index": 2.34, "principal_refractive_indices": [2.144, 2.329, 2.542], "birefringence": 0.398, "reflectance_below_the_gap": 0.161, "electronic_polarisability_Å3_per_formula_unit": 9.87, "electronic_permittivity_tensor": [[5.01, 0, 0.41], [0, 6.46, 0], [0.41, 0, 5.01]], "born_charges_e": [{"site": "Pt", "mean": 3.31, "tensor": [[2.48, 0, 1.31], [0, 4.79, 0], [1.15, 0, 2.67]]}, {"site": "Sn", "mean": 4.75, "tensor": [[4.93, 0, -0.43], [0, 4.32, 0], [-0.2, 0, 4.99]]}, {"site": "O1", "mean": -2.15, "tensor": [[-2.25, 0, -1.19], [0, -1.82, 0], [-1.22, 0, -2.38]]}, {"site": "O2", "mean": -1.88, "tensor": [[-1.46, 0, 0.74], [0, -2.74, 0], [0.74, 0, -1.45]]}]}, "ground_state": {"method": "r²SCAN", "program": "dft", "energy_above_hull_meV_per_atom": 27, "magnetic_order": "none"}, "notes_on_the_results": {"notes": ["Where the gap without exact exchange is narrow or closed, as it is here, HSE06's electronic permittivity can be far off.", "The remaining notes are on the crystal's structure and ground state.", "In r²SCAN, a gap as narrow as this crystal's is often half the real one, or less."]}, "run_times": {"this_property": ["HSE06 single point (6 atoms, 120 k-points): 8 s on 16 vCPUs (Intel Xeon).", "HSE06 DFPT permittivity and Born charges with their ground state (6 atoms, 120 k-points, 480-point k-mesh for the field's response in a reduced basis, 1,400-point k-mesh for the sum of the electric susceptibility, 36-point k-mesh for the exact exchange in that response): 12 min on 16 vCPUs (Intel Xeon).", "Together these used 3.2 vCPU-hours."]}}